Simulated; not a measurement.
{"material": "amorphous Ge₅₀Se₃₀Te₂₀", "family": "selector and phase-change alloys", "design": {"base": "Ge", "second": "Te", "second_percent": 20, "third": "Se", "third_percent": 30, "fourth": null, "fourth_percent": 0}, "nominal_atomic_percent": {"Ge": 50.0, "Se": 30.0, "Te": 20.0}, "method": "One cell of this glass, which learned potentials quenched from the melt and DFT then relaxed. One cell's values scatter about the glass's. The melts were cooled under a load, which was chosen to bring six trial glasses near their measured densities. So fast a quench leaves more disorder than a real glass has, and the composition may really crystallise or unmix. VASP then calculated the cells in r²SCAN+rVV10 at one k-point, without spin. A cell counts as relaxed if no force is over 0.15 eV/Å. A learned potential proposes how the ions follow a strain or a field, and directions in which it slides are pinned. That can leave one cell's modulus a fifth too high. The moduli are Voigt's averages, an upper bound. Neighbours are counted within 0.4 Å of the sum of their covalent radii but not across four-membered rings, and their means are over the atoms. The mean bond length averages each kind of bond's median. The formation energy is from the elements' crystals and molecules, whose runs had their own cutoff and k-meshes, with no correction. The electrons' responses are plain r²SCAN's. The spectrum is of independent electrons on a finer mesh, with the empty bands raised by HSE06's shift. Tauc's line is fitted where α is 100,000 to 400,000 per cm. The index is at 1550 nm, from that spectrum alone. The index leaves out the defects' absorption, below the Tauc gap or under 0.25 eV in r²SCAN. A nearly gapless cell's index can be a fifth from the others'.", "check_against_measurements": {"summary": "Against measurements on chalcogenide films and glasses, this method's mean error, and its root-mean-square error in a change, were: density 3% low and 4% (32 cases, and 1 with no value); Young's modulus 14% low and 20% (32 cases); index 7% high and 11% (18 cases); dielectric constant κ 4% high and 24% (8 cases, and 2 with no value); Tauc gap 22% low and 29% (27 cases). Over amorphous materials of all sorts, they were 1% high and 2% for 50 bond lengths, and 1% high and 13% for 53 coordination numbers. Between like materials the Tauc gap did no better than predicting no change. There were too few cases to judge dielectric constant κ. No formation energy or thermal conductivity was compared.", "properties": {"density": {"bar": "met", "least_change_taken_as_resolved": "10%"}, "Young's modulus": {"bar": "missed, with an error in a change of 20%, against a bar of 13% and 44% for predicting no change", "least_change_taken_as_resolved": "22%"}, "refractive index": {"bar": "missed, with an error in a change of 11%, against a bar of 3.5% and 22% for predicting no change", "least_change_taken_as_resolved": "13%"}, "mean bond length": {"bar": "missed, with an error in a change of 2.7% among films, against a bar of 2% and 22% for predicting no change", "least_change_taken_as_resolved": "4%"}, "mean coordination number": {"bar": "missed, with an error in a change of 13% (15% among films), against a bar of 10% and 69% for predicting no change", "least_change_taken_as_resolved": "17%"}}, "failed": {"Tauc gap, between like materials": "an error in a change of 29%, against a bar of 9% and 24% for predicting no change"}}, "atoms_in_the_cell": {"Ge": 50, "Se": 30, "Te": 20}, "density_g_per_cm3": 5.078, "youngs_modulus_gpa": 33.019, "mean_coordination": 2.98, "mean_bond_length_angstrom": 2.552, "formation_energy_ev_per_atom": -0.054, "static_dielectric_constant": 25.346, "refractive_index": 4.038, "tauc_gap_ev": 0.639, "bulk_modulus_gpa": 23.092, "shear_modulus_gpa": 13.085, "electronic_dielectric_constant": 13.761, "hse06_gap_between_levels_at_gamma_ev": 0.669, "failures": [], "structure_from_the_learned_potential": {"cubic_cell_side_angstrom": 14.032, "positions_angstrom": {"Ge": [[7.991, 9.574, 7.536], [10.727, 0.089, 3.757], [10.487, 3.764, 10.738], [1.139, 12.317, 9.48], [10.043, 0.623, 12.544], [3.399, 8.384, 2.84], [4.299, 0.286, 9.969], [13.68, 6.099, 1.025], [3.45, 2.045, 3.078], [0.707, 9.878, 0.234], [11.653, 10.599, 9.159], [12.816, 6.819, 8.196], [8.17, 3.864, 11.718], [4.004, 3.611, 8.111], [7.332, 11.533, 3.384], [3.573, 7.333, 10.693], [10.615, 4.109, 4.443], [5.609, 5.229, 7.214], [13.116, 3.314, 4.46], [9.822, 7.931, 7.23], [7.709, 13.011, 9.737], [8.839, 5.713, 7.463], [8.926, 12.57, 11.881], [0.759, 3.159, 13.235], [1.135, 13.475, 5.246], [6.407, 8.344, 0.378], [6.127, 6.95, 12.322], [8.682, 8.033, 3.885], [4.887, 10.738, 11.902], [4.774, 11.829, 1.822], [2.208, 11.643, 13.162], [5.4, 1.569, 8.226], [7.14, 1.307, 4.456], [6.644, 3.354, 1.62], [1.463, 6.519, 11.861], [8.389, 5.356, 1.251], [2.792, 1.292, 5.339], [8.32, 9.971, 0.4], [0.404, 10.075, 6.692], [1.281, 2.516, 1.799], [3.348, 8.508, 7.22], [5.738, 3.15, 11.97], [6.059, 8.534, 8.976], [2.354, 3.598, 6.217], [12.983, 13.39, 6.463], [11.886, 5.425, 12.087], [10.916, 11.106, 11.634], [2.928, 5.576, 4.55], [12.416, 12.252, 13.269], [1.119, 11.721, 3.315]], "Se": [[1.026, 8.537, 2.183], [8.509, 6.054, 12.804], [9.336, 10.178, 2.608], [6.993, 6.055, 9.08], [11.709, 7.615, 5.903], [13.811, 1.268, 3.307], [5.092, 4.239, 13.993], [7.606, 12.163, 13.824], [0.389, 12.964, 12.178], [6.941, 9.099, 11.199], [1.368, 8.241, 5.585], [4.685, 4.053, 3.586], [11.296, 0.946, 6.032], [0.697, 4.627, 3.052], [2.548, 6.645, 8.587], [8.448, 13.222, 4.75], [12.895, 13.164, 8.859], [0.02, 3.52, 6.702], [11.528, 0.157, 0.279], [2.02, 11.842, 6.989], [2.993, 9.733, 10.715], [1.882, 5.37, 13.976], [9.667, 2.264, 3.106], [12.85, 10.999, 1.186], [2.046, 0.636, 9.503], [11.171, 1.474, 10.635], [4.264, 9.365, 0.585], [6.841, 7.075, 2.387], [4.834, 6.965, 5.816], [12.539, 3.929, 14.008]], "Te": [[0.063, 9.221, 9.109], [13.577, 8.18, 12.605], [5.575, 0.7, 2.227], [6.686, 9.778, 5.297], [3.637, 3.983, 10.658], [5.017, 0.091, 6.113], [8.834, 2.536, 13.863], [9.236, 11.837, 7.972], [5.336, 0.578, 12.343], [13.991, 4.834, 10.498], [10.735, 4.097, 8.163], [10.656, 7.811, 9.694], [3.608, 10.847, 4.074], [10.274, 9.031, 13.076], [12.265, 11.009, 5.585], [7.553, 4.397, 5.652], [5.334, 11.92, 9.357], [10.64, 6.106, 2.48], [2.276, 13.219, 1.374], [7.906, 1.463, 8.846]]}}, "structure_relaxed_by_dft": {"cubic_cell_side_angstrom": 14.089, "positions_angstrom": {"Ge": [[8.103, 9.533, 7.566], [10.694, 0.149, 3.722], [10.601, 3.787, 10.852], [1.033, 12.281, 9.384], [10.005, 0.638, 12.643], [3.48, 8.598, 2.86], [4.438, 0.161, 9.974], [13.802, 6.188, 1.127], [3.481, 2.056, 3.107], [0.775, 10.009, 0.11], [11.539, 10.333, 9.579], [12.77, 6.633, 8.244], [8.152, 3.862, 11.67], [4.042, 3.523, 8.138], [7.35, 11.584, 3.43], [3.598, 7.428, 10.524], [10.624, 4.15, 4.511], [5.665, 5.161, 7.289], [13.162, 3.367, 4.497], [9.881, 7.86, 7.048], [7.949, 12.963, 9.691], [8.934, 5.655, 7.498], [8.908, 12.627, 11.978], [0.842, 3.213, 13.392], [1.119, 13.608, 5.141], [6.428, 8.374, 0.47], [6.021, 6.951, 12.528], [8.601, 8.069, 4.042], [4.954, 10.775, 11.872], [4.686, 12.02, 1.64], [2.177, 11.855, 13.071], [5.484, 1.494, 8.223], [7.081, 1.253, 4.557], [6.65, 3.319, 1.671], [1.523, 6.61, 11.898], [8.369, 5.362, 1.296], [2.808, 1.32, 5.361], [8.368, 9.963, 0.514], [0.372, 10.153, 6.537], [1.337, 2.636, 1.854], [3.362, 8.625, 7.175], [5.719, 3.137, 11.969], [6.092, 8.401, 9.06], [2.387, 3.632, 6.249], [13.07, 13.55, 6.41], [11.945, 5.483, 12.329], [10.877, 11.147, 11.881], [2.986, 5.621, 4.631], [12.46, 12.363, 13.352], [1.129, 11.755, 3.335]], "Se": [[1.132, 8.71, 2.1], [8.376, 6.056, 12.842], [9.382, 10.137, 2.758], [7.098, 5.95, 9.149], [11.855, 7.431, 5.882], [13.835, 1.354, 3.247], [5.099, 4.157, 14.039], [7.591, 12.123, 13.919], [0.249, 13.101, 12.127], [6.887, 9.074, 11.28], [1.454, 8.353, 5.448], [4.74, 4.056, 3.636], [11.352, 1.031, 5.966], [0.761, 4.728, 3.148], [2.182, 6.95, 8.572], [8.483, 13.27, 4.83], [12.988, 13.424, 8.772], [0.041, 3.474, 6.754], [11.478, 0.154, 0.332], [1.975, 11.896, 6.945], [3.0, 9.81, 10.733], [1.917, 5.494, 14.052], [9.687, 2.355, 3.095], [12.938, 11.041, 1.135], [2.176, 0.458, 9.529], [11.159, 1.446, 10.726], [4.271, 9.404, 0.539], [6.807, 7.056, 2.452], [4.928, 6.973, 5.968], [12.665, 3.979, 0.132]], "Te": [[14.024, 9.249, 8.994], [13.66, 8.262, 12.596], [5.588, 0.613, 2.262], [6.649, 9.941, 5.43], [3.616, 4.028, 10.658], [4.996, 0.013, 6.112], [8.809, 2.585, 13.873], [9.698, 11.678, 7.995], [5.398, 0.556, 12.382], [14.002, 4.873, 10.64], [10.921, 4.131, 8.241], [10.577, 7.798, 9.707], [3.724, 11.136, 4.019], [10.326, 9.01, 13.225], [12.278, 11.142, 5.493], [7.608, 4.339, 5.713], [5.54, 11.911, 9.294], [10.579, 6.206, 2.602], [2.199, 13.283, 1.298], [8.028, 1.372, 8.797]]}}, "run_times": ["melt and quench on a learned NEP in LAMMPS, and an anneal on PET-MAD-S 1.6, 6 runs (100 atoms): 834 to 2,490 s each on 4 vCPUs (AMD EPYC, Intel Xeon).", "r²SCAN+rVV10 relaxation in VASP, 6 runs (100 atoms): 626 to 1,611 s each on 16 vCPUs (AMD EPYC, Intel Xeon).", "r²SCAN response to a field in VASP, with no result: 5,858 s on 16 vCPUs (AMD EPYC).", "r²SCAN+rVV10 elastic constants in VASP, 6 runs (100 atoms): 623 to 1,196 s each on 16 vCPUs (AMD EPYC, Intel Xeon).", "HSE06 levels in VASP, 4 runs (100 atoms): 124 to 260 s each on 16 vCPUs (AMD EPYC, Intel Xeon).", "r²SCAN optical spectrum in VASP, 4 runs (100 atoms): 311 to 820 s each on 16 vCPUs (AMD EPYC, Intel Xeon).", "r²SCAN response to a field in VASP, 3 runs (100 atoms): 1,450 to 3,812 s each on 16 vCPUs (AMD EPYC, Intel Xeon).", "r²SCAN+rVV10 force constants in VASP, 3 runs (100 atoms): 392 to 765 s each on 16 vCPUs (AMD EPYC, Intel Xeon)."]}